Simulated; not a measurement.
{"formula": "BiInSe", "space_group": "Pnma", "property": "refractive index and optical absorption", "method": {"name": "r²SCAN with spin–orbit coupling, by independent particles, with the shift that would give HSE06's gap without the coupling, and without excitons, local fields or phonons", "program": "dft", "known_error": "In our tests it missed 15 measured gaps of compounds of Tl, Pb or Bi by 0.4 eV on average, mostly too low, and eight refractive indices were 4% too high."}, "notes": ["Each transition is smeared by 0.1 eV, which limits how well an onset is placed.", "The remaining notes are on the crystal's structure and ground state.", "The ground state's two gaps alone don't show whether spin–orbit coupling has inverted the bands.", "Without spin–orbit coupling, the gap in r²SCAN+rVV10 of a compound of Pb, Bi or Po can be far wider than the real one, as it is in PbTe and Bi₂Te₃.", "With spin–orbit coupling a gap in r²SCAN+rVV10 is usually too narrow, unless the bands are inverted, so it needn't be nearer the real one than the gap without."], "structure": {"cell": {"a": 17.148, "b": 4.23, "c": 5.072}, "sites": [["Bi", "4c", 0.0339, 0.25, 0.1787], ["In", "4c", 0.1736, 0.25, 0.8631], ["Se", "4c", 0.3196, 0.25, 0.0341]], "relaxed_in": "r²SCAN+rVV10", "starting_structure": "a guess, made by putting other elements into another crystal's structure, and relaxing or resizing it with learned potentials"}, "values": {"refractive_index_at_long_wavelengths": 3.85, "electronic_permittivity": 14.8, "refractive_index_at_589_nm": 3.82, "refractive_index_at_589_nm_by_polarisation": {"along a": 4.21, "along b": 3.49, "along c": 3.77}, "birefringence_at_long_wavelengths": 0.703, "birefringence_at_589_nm": 0.724, "abbe_number": null, "onset_of_direct_absorption_at_1_per_μm_eV": 0.71, "onset_above_band_gap_eV": 0.15, "onset_of_direct_absorption_at_10_per_μm_eV": 1.08, "direct_absorption_at_589_nm_per_μm": 28, "efficiency_of_an_ideal_solar_cell_0.5_μm_thick_by_direct_absorption_percent": 16.1}, "ground_state": {"method": "r²SCAN+rVV10", "program": "dft", "energy_above_hull_meV_per_atom": 0, "magnetic_order": "none"}, "notes_on_the_results": {"notes": ["Every transition is moved up by 0.17 eV, which without the coupling would make the least direct gap 1.15 eV, as in HSE06. The coupling narrows r²SCAN's least direct gap by 0.49 eV, to 0.50 eV, which the shift makes 0.67 eV. It narrows r²SCAN's band gap by 0.46 eV, and the same change turns the 1.03 eV in HSE06 into 0.56 eV.", "The polarisations' onsets lie close together: their spread, from where one reaches 1 per μm to where all do, is 0.06 eV.", "Up to 8 eV, the mean ε₂, smoothed, has a peak of 14 at 2.8 eV.", "Light of 589 nm lies above the direct gap, so the index there is the real part of a complex one, which we haven't tested and which can change fast with the wavelength. The mean index doesn't rise from 656 nm to 486, where it is 3.99 and 3.84, so it has no Abbe number.", "Sunlight (AM1.5G) offers 64.2 mA/cm² above the band gap of 0.56 eV, of which a film 500 nm thick on a mirror, with no reflection at its front, absorbs 59.4 by direct transitions. With only the radiative loss of a perfect absorber with that gap, a film's efficiency would be 16.1%.", "Without the coupling, by the same functional and shift, absorption would reach 1 per μm at 1.20 eV, which is 0.17 eV above its band gap of 1.03 eV; the spread between polarisations would be 0.15 eV; at 589 nm the absorption would be 19 per μm and the index 4.33; a film's efficiency would be 27.1%."]}, "run_times": {"this_property": ["r²SCAN single point, 2 runs (12 atoms): 14 s (24 k-points) and 30 s (120 k-points) on 4 vCPUs (AMD EPYC).", "r²SCAN single point with band energies (12 atoms, 24 k-points, bands at 52 k-points): 15 s on 16 vCPUs (AMD EPYC).", "r²SCAN single point with band energies, 3 runs (12 atoms, 24 k-points): from 14 s (bands at 38 k-points) to 23 s (bands at 22 k-points) on 4 vCPUs (AMD EPYC), summing to 60 s.", "HSE06 single point with band energies (12 atoms, 50 k-points, bands at 8 k-points): 57 s on 16 vCPUs (AMD EPYC).", "r²SCAN+SOC single point with band energies (12 atoms, 24 k-points, with a search for the band edges over many further k-points): 14 s on 16 vCPUs (AMD EPYC).", "r²SCAN+SOC ground state and band symmetries (12 atoms, 72 k-points): 2.1 min on 16 vCPUs (AMD EPYC).", "r²SCAN+SOC single point with independent-particle optics (12 atoms, 168 k-points, 1,344-point k-mesh for the optics, 130 empty bands): 33 min on 32 vCPUs (AMD EPYC).", "r²SCAN single point with independent-particle optics (12 atoms, 168 k-points, 1,344-point k-mesh for the optics, 65 empty bands): 3.0 min on 16 vCPUs (AMD EPYC).", "r²SCAN single point with independent-particle optics (12 atoms, 50 k-points, 65 empty bands): 14 min on 4 vCPUs (AMD EPYC).", "Together these used 20 vCPU-hours."]}}